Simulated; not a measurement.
{"formula": "FeP4", "space_group": "P2_1/c", "property": "Seebeck coefficient against doping and temperature", "of": {"carriers": "electrons"}, "method": {"name": "Boltzmann equation at a constant relaxation time, on r²SCAN's bands with spin–orbit coupling", "program": "The DFT code and BoltzTraP2 26.3.1", "known_error": "In our only tests with gaps over 1 eV in r²SCAN, on three oxides and TiCoSb, whose gaps reach 2.2 eV, it fell short of all 14 measured coefficients, typically by a third. Our checks add no k-points between the lines that a note describes, so a value can occasionally be off by several times what they show, above all where many bands cross near an edge, as in a supercell."}, "notes": ["Each mass is that of one parabolic band with as many electrons and the same conductivity or Seebeck coefficient. Those are of the electrons alone, and count the undoped crystal's own among them.", "The values without an axis are for grains of all orientations side by side. In so low a symmetry the axes are the conductivity's principal ones, which are found anew at each doping and temperature.", "While one sign of carrier conducts, the coefficient depends on how the relaxation time changes with energy, and not on its length. The second set of values has scattering in proportion to the density of states, which in doped crystals missed measurements by more, nearly always falling short, and sometimes had the wrong sign.", "The highest power factor is sought among the dopings of 10¹⁷ to 10²¹ per cm³ that give the coefficient the carriers' own sign, and leave the Fermi level within 0.5 eV of the gap.", "Doping only moves the Fermi level in the static crystal's bands, which is crude at 10²¹ per cm³. Phonon drag and polarons are left out, and whether the crystal can be so doped or so heated isn't calculated.", "The remaining notes are on the crystal's structure and ground state.", "A real form can lie above another if it is made at high pressure or temperature. DFT can also misrank two forms, as r²SCAN puts rutile above anatase, and hcp Co above bcc.", "r²SCAN puts the magnetic metals Cr, Fe and Co too low in energy beside many of their compounds, so one that has been made can seem unstable, most of all where that element is among its competing phases.", "The gap in r²SCAN is typically 20 to 30% too narrow, by our tests."], "caution": "Some of these results are doubtful; see the notes after them.", "structure": {"cell": {"a": 4.615, "b": 13.641, "c": 6.997, "beta": 101.57}, "sites": [["Fe", "2a", 0, 0, 0], ["Fe", "4e", 0.1426, 0.1695, 0.3812], ["P", "4e", 0.0725, 0.7249, 0.8644], ["P", "4e", 0.1961, 0.5535, 0.2506], ["P", "4e", 0.2636, 0.6129, 0.6953], ["P", "4e", 0.3455, 0.1072, 0.1465], ["P", "4e", 0.3686, 0.056, 0.5706], ["P", "4e", 0.4927, 0.2195, 0.9686]], "relaxed_in": "r²SCAN", "starting_structure": "a calculated one from the Materials Project"}, "values": {"net_doping_per_cm3": [1e+18, 1e+19, 1e+20, 1e+21], "seebeck_coefficient_microvolt_per_K": {"300 K": [-538, -344, -180, -88], "600 K": [-697, -499, -309, -150], "900 K": [-695, -572, -377, -195]}, "seebeck_coefficient_with_scattering_by_density_of_states_microvolt_per_K": {"300 K": [-451, -256, -78, 14], "600 K": [-576, -378, -186, null], "900 K": [-607, -457, -262, null]}, "seebeck_coefficient_by_axis_microvolt_per_K": {"best conducting": {"300 K": [-537, -343, -179, null], "600 K": [-695, -497, null, null], "900 K": [null, null, null, null]}, "second": {"300 K": [-532, -337, -172, -82], "600 K": [-685, -487, -297, -140], "900 K": [-708, -561, -366, -187]}, "third": {"300 K": [-557, -363, -202, -100], "600 K": [-722, -524, -333, -168], "900 K": [-631, -597, -403, -217]}}, "conductivity_over_relaxation_time_1e18_per_ohm_m_s": {"300 K": [0.035, 0.34, 3.0, 18], "600 K": [0.02, 0.2, 1.9, null], "900 K": [null, null, null, null]}, "conductivity_over_relaxation_time_by_axis_1e18_per_ohm_m_s": {"best conducting": {"300 K": [0.05, 0.49, 4.3, null], "600 K": [0.028, 0.28, null, null], "900 K": [null, null, null, null]}, "second": {"300 K": [0.038, 0.37, 3.2, 17], "600 K": [0.02, 0.19, 1.8, 13], "900 K": [0.014, 0.13, 1.2, 10]}, "third": {"300 K": [0.017, 0.17, 1.5, 11], "600 K": [0.011, 0.11, 1.1, 9.1], "900 K": [0.01, 0.088, 0.87, 7.8]}}, "undoped_seebeck_coefficient_microvolt_per_K": {"600 K": -276, "900 K": null}, "undoped_seebeck_coefficient_with_scattering_by_density_of_states_microvolt_per_K": {"600 K": -500, "900 K": -314}, "undoped_seebeck_coefficient_by_axis_microvolt_per_K": {"best conducting": {"600 K": -592, "900 K": null}, "second": {"600 K": 222, "900 K": null}, "third": {"600 K": -492, "900 K": -418}}, "undoped_conductivity_over_relaxation_time_1e18_per_ohm_m_s": {"600 K": 6.6e-05, "900 K": 0.0061}, "undoped_conductivity_over_relaxation_time_by_axis_1e18_per_ohm_m_s": {"best conducting": {"600 K": 7.8e-05, "900 K": null}, "second": {"600 K": 7.1e-05, "900 K": 0.0064}, "third": {"600 K": 5e-05, "900 K": 0.0047}}, "undoped_carriers_of_each_sign_per_cm3": {"600 K": 2100000000000000.0, "900 K": 2.8e+17}, "fermi_level_above_the_conduction_band_bottom_eV": {"300 K": [-0.09, -0.03, 0.04, 0.14], "600 K": [-0.28, -0.16, -0.04, 0.11], "900 K": [-0.49, -0.32, -0.14, 0.06]}, "conductivity_mass_in_electron_masses": {"300 K": [0.81, 0.82, 0.94, 1.6], "600 K": [1.4, 1.4, 1.5, null], "900 K": [null, null, null, null]}, "seebeck_mass_in_electron_masses": {"300 K": [1.4, 1.4, 1.7, 3.1], "600 K": [2.4, 2.4, 2.5, 3.1], "900 K": [2.9, 2.9, 2.9, 3.1]}, "highest_power_factor_over_relaxation_time_1e10_W_per_m_K2_s": {"300 K": null, "600 K": null, "900 K": null}, "doping_at_that_power_factor_per_cm3": {"300 K": null, "600 K": null, "900 K": null}, "seebeck_coefficient_at_that_power_factor_microvolt_per_K": {"300 K": null, "600 K": null, "900 K": null}, "gap_of_these_bands_eV": 1.22}, "ground_state": {"method": "r²SCAN", "program": "dft", "energy_above_hull_meV_per_atom": 6, "magnetic_order": "none"}, "notes_on_the_results": {"notes": ["The undoped crystal's own electrons and holes change the coefficient by 10 μV/K or more up to 10¹⁸ per cm³ at 900 K, and the second set's often at heavier doping and lower temperature too. Those values hang on the gap, and on giving electrons and holes the same relaxation time. r²SCAN usually makes a gap too narrow.", "The bands have a gap of 1.22 eV, against a gap of 1.23 eV without spin–orbit coupling.", "The sums count the calculated bands' states within 1.2 eV of the band edges, with BoltzTraP2's limit on the Fermi function's argument (fd._FD_XMAX) set to 60. For the second set, our script finds the mean squared velocity at each energy in bins of 0.005 meV, on up to eight randomly shifted k-meshes.", "BoltzTraP2 interpolated the bands from 448 k-points that symmetry leaves distinct, and misses further points near the edges by about 3 meV. The crystal's lattice planes lie up to 13.6 Å apart, so each k-point near a band edge was put on a line of 12 across the zone, at right angles to those planes. As a check, the sums were repeated with lines of half as many, and with a Fourier series that is smoother from one line to the next, each time with other random shifts. That changes the given tables of Seebeck coefficients and conductivities by 5% or less, with a coefficient's size taken as at least 86 μV/K and at most 500. Any that it changes by over 5%, or doesn't give, is null, as is an axis's coefficient wherever its conductivity is. So is any mass or power factor that rests on one, or itself changes by over 10%, or whose best doping isn't settled.", "The undoped values hang on the gap, and the coefficient above all on the assumption that electrons and holes have the same relaxation time. At 600 K they hold only for a perfect crystal, since a real one's defects can outnumber so few carriers. At 300 K so few carriers cross the gap that they aren't given.", "The remaining notes are on the crystal's structure and ground state.", "The crystal lies 6 meV per atom above another structure of this formula, a measured one (COD 1539808) in space group C2/c."]}, "run_times": {"this_property": ["r²SCAN+SOC single point with band energies, 3 runs (30 atoms, 20 k-points): from 42 s (bands at 31 k-points) to 2.2 min (bands at 109 k-points) on 16 vCPUs (Intel Xeon), summing to 3.7 min.", "r²SCAN+SOC single point with band energies, 2 runs (30 atoms, 20 k-points, bands at 154 k-points): 4.8 min each on 16 vCPUs (Intel Xeon).", "BoltzTraP2, band interpolation and Boltzmann transport, 3 runs (30 atoms, 29 bands): from 18 s (307 irreducible k-points) to 25 s (448 irreducible k-points) on 4 vCPUs (AMD EPYC), summing to 63 s.", "Together these used 3.6 vCPU-hours."]}}